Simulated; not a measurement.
{"formula": "ScHfAu2", "space_group": "P4/mmm", "property": "plasma frequency and Fermi velocity", "method": {"name": "r²SCAN", "program": "The DFT code and BoltzTraP2 26.3.1", "known_error": "In our tests on 28 metals, its plasma frequencies missed the measured ones by 13% in the median and were mostly too high, most of all in the magnets Fe and FeSn, at 1.7 and 2.6 times the measured."}, "notes": ["BoltzTraP2 interpolated the bands from 1540 irreducible k-points. The sums over the Fermi surface are at 300 K, without spin–orbit coupling. The plasma frequency is Drude's, unscreened. All electrons are taken to have one mean free path λ, which isn't calculated. Correlations that make electrons heavier are left out."], "structure": {"cell": {"a": 4.819, "c": 3.34}, "sites": [["Sc", "1a", 0, 0, 0], ["Hf", "1c", 0.5, 0.5, 0], ["Au", "2e", 0, 0.5, 0.5]], "relaxed_in": "r²SCAN", "starting_structure": "a calculated one from the Alexandria database"}, "values": {"plasma_frequency_eV": 5.15, "rms_fermi_velocity_1e5_m_per_s": 4.75, "resistivity_times_mean_free_path_1e-16_ohm_m2": 9.25, "lowest_plasma_frequency_eV": 4.91, "highest_plasma_frequency_eV": 5.61, "resistivity_times_mean_free_path_along_best_axis_1e-16_ohm_m2": 8.5, "resistivity_times_mean_free_path_along_worst_axis_1e-16_ohm_m2": 9.67}, "ground_state": {"method": "r²SCAN", "program": "dft", "energy_above_hull_meV_per_atom": 83, "magnetic_order": "none"}, "notes_on_the_results": {"notes": ["The plasma frequency is 4.91 eV in the ab plane and 5.61 along c, with a root mean square of 5.15. On their own k-mesh, these sums have 0.87 states per eV and atom at the Fermi level.", "The resistivity times λ is 9.67 × 10⁻¹⁶ Ω m² in the ab plane and 8.50 along c, with a harmonic mean of 9.25."]}, "run_times": {"this_property": ["r²SCAN single point with band energies, 6 runs (4 atoms, 512 k-points): from 11 s (bands at 100 k-points) to 20 s (bands at 320 k-points) on 4 vCPUs, summing to 86 s.", "r²SCAN single point with band energies (4 atoms, 512 k-points, bands at 1,540 k-points): 9 s on 16 vCPUs (AMD EPYC).", "BoltzTraP2, band interpolation and Boltzmann transport, 4 runs (4 atoms, 4 bands): from 11 s (252 irreducible k-points) to 31 s (1,540 irreducible k-points) on 4 vCPUs (AMD EPYC), summing to 65 s.", "Together these used 12 vCPU-minutes."]}}